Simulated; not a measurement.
{"formula": "Cs2Fe(SO4)2·6H2O", "space_group": "P2_1/c", "property": "surface energy and band edges", "of": {"face": "(1 0 -2)", "termination": "H (out of OH), with O at 0.25 Å, 2 H at 0.77 Å, H at 1.37 Å, O (out of OH) at 1.71 Å and OH at 1.88 Å beneath it as cut"}, "method": {"name": "r²SCAN+U (U = 2.5 eV on Fe) on a slab, with HSE06 for the band edges that are marked so", "program": "dft", "known_error": "Magnets with a gap are untested, and on ten faces of other crystals ionisation energies were on average 0.8 eV too low in r²SCAN and 0.4 eV off in HSE06, and up to 1.7 and 1.1 too low. No slab in those tests had a U."}, "notes": ["The slab was started in the crystal's magnetic order, and no other was tried at the face.", "The band edges are the crystal's own, and leave out the face's states in the gap.", "The moments are sizes, for each element's outermost atoms, however deep those lie. Each is within a sphere whose radius is about 0.4 of its atom's shortest bond, so a change in that bond at the face changes the value by that alone.", "The cut isn't flat, but goes round some atoms.", "The cut breaks 4.6 Cs–O (3.14 to 3.33 Å) and 2.3 Fe–O (2.16 Å) bonds per nm², besides 6.9 H···O (1.74 to 1.81 Å) hydrogen bonds, for the two new faces together.", "The slab is bare and stoichiometric. A learned potential (PET-OMat) chose its cut and starting positions, from which r²SCAN+U relaxed it, with its middle held. A reconstruction may have been missed.", "The remaining notes are on the crystal's structure and ground state.", "In our tests on oxides, the gap in r²SCAN with a U missed measured ones by 0.5 eV on average, and was about as often too wide as too narrow.", "r²SCAN+U can choose the wrong magnetic order, or give one to a crystal that really has none."], "caution": "Some of these results are doubtful; see the notes after them.", "structure": {"cell": {"a": 6.387, "b": 12.847, "c": 9.329, "beta": 106.61}, "sites": [["Cs", "4e", 0.3546, 0.1443, 0.63], ["Fe", "2a", 0, 0, 0], ["H", "4e", 0.019, 0.6843, 0.6558], ["H", "4e", 0.0779, 0.5979, 0.7795], ["H", "4e", 0.0956, 0.1306, 0.2401], ["H", "4e", 0.3238, 0.1024, 0.2122], ["H", "4e", 0.3113, 0.6418, 0.524], ["H", "4e", 0.3325, 0.5647, 0.4006], ["S", "4e", 0.2581, 0.6453, 0.1041], ["O", "4e", 0.0029, 0.1103, 0.8256], ["O", "4e", 0.0566, 0.6818, 0.1385], ["O", "4e", 0.1685, 0.1164, 0.1632], ["O", "4e", 0.2018, 0.579, 0.9692], ["O", "4e", 0.2944, 0.5678, 0.4953], ["O", "4e", 0.3882, 0.7362, 0.0823], ["O", "4e", 0.3931, 0.5831, 0.2325]], "relaxed_in": "r²SCAN+U (U = 2.5 eV on Fe)", "starting_structure": "a measured one from the Crystallography Open Database", "slab": {"atoms": 310, "thickness_A": 21.2, "surface_cell": {"a": 12.85, "b": 13.49, "gamma": 90.0}}}, "values": {"surface_energy_J_per_m2": 0.27, "ionisation_energy_eV": 4.7, "electron_affinity_eV": 1.04, "ionisation_energy_hse06_eV": 4.96, "electron_affinity_hse06_eV": 0.65, "gap_at_face_eV": 3.18, "empty_surface_states_below_conduction_bottom_eV": 0.48, "tensile_surface_stress_averaged_over_directions_N_per_m": 0.3, "outer_atoms_move_out_from_slab_middle_A": {"H": 0.2}, "moment_within_spheres_of_topmost_atoms_μB": {"Fe": 3.43}, "their_moment_within_spheres_in_the_crystal_μB": {"Fe": 3.5}}, "ground_state": {"method": "r²SCAN+U", "program": "dft", "energy_above_hull_meV_per_atom": 0, "magnetic_order": "ferromagnetic", "kind_of_order_is_decided_in_this_method": false}, "notes_on_the_results": {"notes": ["Relaxing moves O atoms by up to 2.0 Å, so the values are of a face that has rearranged, and may no longer end as it was cut.", "In HSE06 the crystal and the slab may have their open shells in different states, so its band edges are less sure.", "In the slab's middle, the orbitals that have a U started from the crystal's own filling. Near its faces they went on from a thinner slab's, which had started from that too. The free atoms were slightly shaken. Some or all of the outer Fe ions ended in another filling than the crystal's. The outer ions' other fillings weren't searched, and one may lie lower.", "Another cut of this face gives 0.21 J/m².", "The remaining notes are on the crystal's structure and ground state.", "The magnetic order is undecided, since the lowest states are too close to rank with confidence."]}, "run_times": {"this_property": ["The learned potential PET-OMat, first guess at the structure, which DFT may not use (62 atoms): 20 s on 4 vCPUs (AMD EPYC).", "The learned potential PET-OMat, screening and relaxations of candidate slabs, 5 runs: from 9 s (at most 96 atoms) to 32 min (at most 200 atoms, 13 faces) on 16 vCPUs, summing to 45 min.", "r²SCAN+U relaxation in a fixed cell, 8 runs (spin-polarised): from 1.9 min (62 atoms, 6 k-points, cell with vacuum, 9 steps) to 41 min (124 atoms, 6 k-points, cell with vacuum, 28 steps) on 16 vCPUs, summing to 90 min.", "r²SCAN+U relaxation in a fixed cell, 2 runs (310 atoms, 4 k-points, spin-polarised, cell with vacuum): 14 min (6 steps) and 15 min (10 steps) on 32 vCPUs.", "r²SCAN+U single point, 13 runs (spin-polarised): from 23 s (62 atoms, 4 k-points, cell with vacuum) to 9.0 min (310 atoms, 4 k-points, cell with vacuum) on 16 vCPUs, summing to 34 min.", "r²SCAN+U single point with band energies, 5 runs (spin-polarised): from 16 s (62 atoms, 8 k-points, bands at 1 k-point) to 20 min (310 atoms, 4 k-points, bands at 14 k-points, cell with vacuum) on 16 vCPUs (AMD EPYC), summing to 45 min.", "HSE06 single point with band energies (62 atoms, 8 k-points, bands at 1 k-point, spin-polarised): 72 s on 32 vCPUs (AMD EPYC).", "HSE06 single point, 2 runs (186 atoms, 1 k-point, spin-polarised, cell with vacuum): 33 to 63 min each on 32 vCPUs.", "HSE06 single point (62 atoms, 4 k-points, spin-polarised, cell with vacuum): 39 min on 16 vCPUs (AMD EPYC).", "HSE06 single point, with its SCF unconverged (186 atoms, 1 k-point, spin-polarised, cell with vacuum): 8.0 min on 32 vCPUs (Intel Xeon).", "Together these used 140 vCPU-hours.", "These runs were for 4 cuts of its faces together."]}}